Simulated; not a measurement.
{"material": "amorphous Zn₅₂Sn₄₈ oxide", "nominal_atomic_percent": {"O": 59.68, "Sn": 19.35, "Zn": 20.97}, "how_its_cells_were_made": "The learned potential PET-MAD-S 1.6 cooled 6 melts of about 100 atoms (starting temperature 3200 to 3700 K) at 70 to 81 K/ps, with its pressure corrected to DFT's, to 45% of their starting temperature, and then to 300 K in a few ps. VASP, in r²SCAN+rVV10 without spin, then relaxed each glass's atoms and volume at 0 K. Springs kept the hot anions from pairing. So fast a quench leaves more disorder than a real glass has, and the composition may really crystallise or unmix.", "cell": "Number 3 of 6. One cell's values scatter about the glass's.", "atoms_in_the_cell": {"O": 59, "Sn": 19, "Zn": 21}, "structure": {"method": "A learned potential's quench, last relaxed in r²SCAN+rVV10 by our DFT code.", "cubic_cell_side_angstrom": 10.641, "positions_angstrom": {"O": [[3.24, 9.9, 7.88], [6.01, 3.13, 2.37], [4.86, 7.62, 3.74], [0.84, 1.22, 5.69], [8.23, 4.18, 4.6], [2.54, 8.65, 5.61], [1.53, 9.09, 0.61], [8.94, 3.32, 1.58], [10.36, 5.95, 9.2], [2.79, 8.95, 2.92], [2.53, 4.91, 8.72], [6.06, 10.48, 7.78], [8.17, 8.57, 1.85], [3.75, 2.28, 8.25], [2.96, 5.61, 2.94], [10.16, 0.37, 1.28], [6.43, 2.44, 9.96], [5.29, 4.78, 8.66], [7.18, 0.41, 1.41], [2.41, 3.8, 5.97], [7.7, 5.72, 7.79], [7.06, 8.24, 10.02], [8.94, 3.38, 9.36], [9.21, 1.5, 3.87], [1.42, 1.09, 2.96], [1.63, 8.21, 8.84], [0.73, 3.58, 3.41], [0.0, 6.07, 1.24], [9.71, 8.43, 10.11], [5.17, 5.81, 1.04], [3.99, 6.14, 6.45], [3.66, 3.83, 0.18], [1.34, 6.58, 6.69], [5.26, 8.71, 6.02], [8.48, 8.48, 7.58], [5.16, 10.62, 3.22], [3.6, 3.04, 3.59], [2.56, 1.3, 10.63], [5.16, 8.32, 1.21], [9.99, 4.34, 6.31], [4.32, 7.46, 8.9], [7.53, 7.13, 5.32], [8.07, 9.62, 4.69], [0.76, 0.25, 8.65], [8.71, 0.33, 9.36], [2.61, 6.57, 0.48], [10.44, 9.14, 3.68], [9.02, 1.07, 6.68], [0.79, 3.49, 0.62], [3.57, 0.73, 5.33], [10.06, 6.59, 4.45], [7.88, 5.7, 10.5], [0.07, 9.36, 6.38], [6.62, 1.45, 4.89], [4.49, 10.38, 10.24], [7.56, 6.3, 2.73], [5.48, 4.9, 4.7], [0.76, 3.05, 8.36], [7.01, 2.84, 7.29]], "Sn": [[6.79, 7.12, 1.09], [9.92, 10.63, 5.06], [8.09, 2.51, 5.62], [8.67, 9.99, 0.46], [4.06, 5.7, 9.93], [5.59, 6.77, 5.39], [2.97, 7.71, 7.37], [9.7, 4.6, 0.13], [2.34, 10.14, 9.73], [0.81, 7.35, 10.45], [8.48, 7.13, 8.99], [0.98, 4.76, 7.32], [4.03, 9.46, 4.47], [7.12, 4.09, 8.85], [2.17, 2.99, 9.73], [10.45, 2.1, 2.24], [2.11, 2.17, 4.56], [3.68, 7.32, 2.12], [8.68, 7.84, 3.7]], "Zn": [[5.13, 1.94, 3.84], [7.21, 1.17, 8.47], [4.64, 1.7, 9.95], [7.25, 2.38, 1.09], [3.99, 4.06, 7.34], [10.14, 4.66, 4.32], [7.23, 0.25, 3.43], [1.69, 10.5, 6.81], [5.23, 10.24, 1.36], [5.46, 9.09, 9.1], [9.95, 9.6, 8.21], [3.5, 4.87, 4.68], [7.11, 9.33, 6.47], [0.73, 7.84, 5.24], [8.58, 5.7, 6.07], [4.42, 0.72, 7.15], [1.11, 9.88, 2.34], [1.44, 4.91, 2.01], [9.99, 1.72, 8.46], [4.33, 4.02, 1.97], [6.84, 4.59, 3.31]]}}, "density": {"method": "The volume that VASP's r²SCAN+rVV10 gave after the learned potential's quench.", "known_error": "It was 4% from the measured density (root mean square) in 45 oxide glasses and dense films.", "g_per_cm3": 6.3}, "thermal_conductivity": {"method": "Calculated by the harmonic theory of Allen and Feldman, in r²SCAN+rVV10 without spin, by our plane-wave PAW DFT code. That relaxed the cell's atoms again at its volume, to 0.003 eV/Å, and found its force constants by perturbation theory, at 500 eV and Γ. They were interpolated to 4×4×4 wavevectors, with the long-ranged forces of the Born charges. A mode's diffusivity sums its couplings to the others by the heat flux, and we gave that sum's delta function a Gaussian's standard deviation of 1 meV, which is four spacings of the lower half of the modes. The modes have Bose–Einstein statistics, and the structure is frozen at every temperature. Anharmonicity, the long free paths of sound waves, any electrons' heat and a film's interfaces are left out.", "known_error": "It usually reads low, and it failed its check on films. For about 55 bulk oxide glasses at room temperature, it gave a median 0.8 of the measured value, and 0.65 to 1.1 for eight in ten. About a quarter of those were measured as diffusivities, which we multiplied by our own heat capacities. For 19 oxide and nitride films the median was 0.8 too, but that range was 0.5 to 1.6, and it predicted the changes between one laboratory's films no better than assuming none. In–Zn and In–Ga–Zn oxides read 0.45 to 0.75, and no oxide of Hf or Zr could be checked. Other temperatures are nearly unchecked, and the cold values can be much lower still, as Si₃N₄'s was at 100 K.", "cautions": ["Some of these results are doubtful; see the notes after them."], "at_300_k_w_per_m_k": 0.841, "along_x_y_and_z_at_300_k_w_per_m_k": [0.857, 0.851, 0.816], "by_temperature_w_per_m_k": {"100 K": 0.472, "150 K": 0.622, "200 K": 0.724, "250 K": 0.793, "300 K": 0.841, "400 K": 0.899, "500 K": 0.93, "600 K": 0.949}, "notes_on_the_results": {"cautions": ["In this cell, the Bragg reflections are near or over our limit for a glass, so there may be some crystalline order."]}}, "dielectric_response": {"method": "Perturbation theory in r²SCAN+rVV10 by our DFT code, on a shifted 2×2×2 mesh, with the ions' part from the harmonic modes at Γ. One soft mode can dominate that part in a cell.", "known_error": "These weren't themselves checked against measurements. In 356 oxide cells both constants were a median 2% above those of a method in VASP, whose static constant erred by about 25% against measured oxides. That one was 1.6 to 1.8 times too high for five of nine films with much La or Zr, and only 0.4 to 0.6 of the four highest measured constants, those of Nb₂O₅, SrTa₂O₆, LaLuO₃ and a bismuth borate.", "electronic_dielectric_constant": 4.27, "static_dielectric_constant": 15.2, "mean_born_charges_e": {"O": -2.07, "Sn": 3.99, "Zn": 2.2}}, "run_times": ["r²SCAN+rVV10 relaxation, perturbation theory with a field and Allen–Feldman sums in our DFT code (99 atoms): 562 s on 16 vCPUs (AMD EPYC)."]}